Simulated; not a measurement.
{"formula": "ScNiGe3", "space_group": "Cmmm", "property": "relaxed structure and formation energy", "method": {"name": "r²SCAN", "program": "dft", "known_error": "On alloys and other crystals with few anions or none in our tests, it missed measured formation enthalpies by 0.05 eV per atom and volumes by 1.5% on average. Its competing phases and elements may have used any of our builds. Put on one zero, their energies agreed within 0.13 meV per atom in nine of ten, but about one magnetic run in fifty ended in another state."}, "notes": ["A learned potential took the relaxation's first steps, and DFT finished it. No distortion of lower symmetry was looked for, except any that an order of spins or orbitals brings, so the crystal may be unstable against one.", "The hull is built from a list of measured and predicted phases of these elements, in the same method. Most of those were relaxed by a learned potential and then loosely by DFT, which in a few left the potential's cell as it was.", "In our tests the cohesive energies of 22 transition metals missed by 0.4 eV per atom on average, and a compound carries its elements' errors in proportion.", "The states at the Fermi level are averaged over about 0.1 eV.", "A label such as Ge1 counts that element's sites, in the structure's order.", "The formation energy is relative to hcp Sc (ferromagnetic in r²SCAN, unlike the real metal; the moments lower that metal by about 40 meV per Sc atom), ferromagnetic fcc Ni and diamond Ge.", "Our list of phases has no other structure of this formula, so none was compared."], "structure": {"cell": {"a": 3.998, "b": 21.199, "c": 3.964}, "sites": [["Sc", "4i", 0, 0.1688, 0], ["Ni", "4j", 0, 0.3879, 0.5], ["Ge", "4i", 0, 0.442, 0], ["Ge", "4j", 0, 0.0584, 0.5], ["Ge", "4j", 0, 0.2828, 0.5]], "relaxed_in": "r²SCAN", "before_relaxation": {"source": "a calculated one from the Open Quantum Materials Database", "space_group": "Cmmm", "cell": {"a": 4.022, "b": 21.462, "c": 3.968}, "sites": [["Sc", "4i", 0, 0.1694, 0], ["Ni", "4j", 0, 0.387, 0.5], ["Ge", "4i", 0, 0.4421, 0], ["Ge", "4j", 0, 0.0584, 0.5], ["Ge", "4j", 0, 0.2827, 0.5]]}}, "values": {"formation_energy_eV_per_atom": -0.471, "energy_above_hull_meV_per_atom": 39, "cohesive_energy_eV_per_atom": 4.53, "band_gap_eV": 0.0, "states_at_fermi_level_per_eV_per_atom": 0.27, "unenhanced_sommerfeld_coefficient_mJ_per_K2_per_mol_of_atoms": 0.63, "density_g_per_cm3": 6.36, "volume_Å3_per_atom": 16.8, "magnetic_order": "none", "dimensions_of_bonding": 3, "is_polar": false, "nearest_neighbours_Å": {"Ni–Ge": 2.23, "Sc–Ge": 3.0}, "neighbours": {"Sc": "10 Ge at 3.00 to 3.13 Å and 4 Ni at 3.06 Å", "Ni": "5 Ge (1 at 2.23, 2 at 2.29 and 2 at 2.30 Å) and 4 Sc at 3.06 Å", "Ge1": "2 Ni at 2.29 Å, 5 Ge (1 at 2.46 and 4 at 2.82 Å) and 2 Sc at 3.09 Å", "Ge2": "2 Ni at 2.30 Å, 5 Ge (1 at 2.47 and 4 at 2.82 Å) and 2 Sc at 3.07 Å", "Ge3": "1 Ni at 2.23 Å, 2 Ge at 2.44 Å and 6 Sc (4 at 3.00 and 2 at 3.13 Å)"}, "shortest_distances_of_other_pairs_Å": {"Sc–Sc": 3.96, "Ni–Ni": 3.96}, "lowest_mixture_of_other_formulas": [{"formula": "Sc3Ni4Ge4", "space_group": "Immm", "share_of_atoms": 0.367, "formation_energy_eV_per_atom": -0.764, "structure_is_from": "the Materials Project"}, {"formula": "Ge", "share_of_atoms": 0.333}, {"formula": "Sc3Ni2Ge4", "space_group": "C2/m", "share_of_atoms": 0.3, "formation_energy_eV_per_atom": -0.767, "structure_is_from": "Alexandria"}], "energy_above_that_mixture_meV_per_atom": 39}, "notes_on_the_results": {"notes": ["The relaxed crystal is itself among the listed phases, one built by analogy.", "No lower state came from starting with parallel or opposed spins."]}, "run_times": {"relaxation_and_ground_state": ["The learned potential PET-OMat, first guess at the structure, which DFT may not use (10 atoms): 9 s on 4 vCPUs (AMD EPYC).", "r²SCAN single point, 10 runs (10 atoms): from 10 s (200 k-points, light settings) to 33 s (243 k-points, spin-polarised, light settings) on 4 vCPUs (AMD EPYC), summing to 2.8 min.", "r²SCAN single point, 4 runs (20 atoms, spin-polarised, light settings): from 14 s to 21 s (both of those: 98 k-points) on 16 vCPUs (AMD EPYC), summing to 65 s.", "r²SCAN relaxation (10 atoms, 270 k-points, 5 steps): 10 s on 16 vCPUs (AMD EPYC).", "r²SCAN single point with band energies (10 atoms, 256 k-points, bands at 239 k-points): 8 s on 16 vCPUs (AMD EPYC).", "Together these used 34 vCPU-minutes."]}}